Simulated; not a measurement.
{"formula": "IrCuZn2", "space_group": "Cmmm", "property": "relaxed structure and formation energy", "method": {"name": "r²SCAN", "program": "our DFT code", "known_error": "On alloys and other crystals with few anions or none in our tests, it missed measured formation enthalpies by 0.05 eV per atom and volumes by 1.5% on average. Its competing phases and elements may have used any of our builds. Put on one zero, their energies agreed within 0.13 meV per atom in nine of ten, but about one magnetic run in fifty ended in another state."}, "notes": ["The values with spin–orbit coupling rest on a further run, with no atom moved. All the others leave it out. In our tests on six compounds, our DFT code and VASP differed by 0.01 eV per atom on average in the coupling's effect on the formation energy.", "The hull is built from a list of measured and predicted phases of these elements, in the same method. Most of those were relaxed by a learned potential and then loosely by DFT, which in a few left the potential's cell as it was.", "In our tests the cohesive energies of 22 transition metals missed by 0.4 eV per atom on average, and a compound carries its elements' errors in proportion.", "The states at the Fermi level are averaged over about 0.1 eV.", "The formation energy is relative to fcc Ir, fcc Cu and hcp Zn."], "caution": "Some of these results are doubtful; see the notes after them.", "structure": {"cell": {"a": 5.507, "b": 6.456, "c": 2.954}, "sites": [["Ir", "2a", 0, 0, 0], ["Cu", "2b", 0.5, 0, 0], ["Zn", "4f", 0.25, 0.25, 0.5]], "relaxed_in": "r²SCAN", "before_relaxation": {"source": "a calculated one from the Alexandria database", "space_group": "Cmmm", "cell": {"a": 5.597, "b": 6.534, "c": 2.986}, "sites": [["Ir", "2a", 0, 0, 0], ["Cu", "2b", 0.5, 0, 0], ["Zn", "4f", 0.25, 0.25, 0.5]]}}, "values": {"formation_energy_eV_per_atom": -0.228, "energy_above_hull_meV_per_atom": 0, "cohesive_energy_eV_per_atom": 3.72, "band_gap_eV": 0.0, "states_at_fermi_level_per_eV_per_atom": 0.24, "unenhanced_sommerfeld_coefficient_mJ_per_K2_per_mol_of_atoms": 0.57, "density_g_per_cm3": 12.22, "volume_Å3_per_atom": 13.13, "magnetic_order": "none", "formation_energy_with_spin_orbit_eV_per_atom": -0.216, "band_gap_with_spin_orbit_eV": 0.0, "states_at_fermi_level_with_spin_orbit_per_eV_per_atom": 0.25, "dimensions_of_bonding": 3, "is_polar": false, "nearest_neighbours_Å": {"Cu–Zn": 2.58, "Ir–Zn": 2.58}, "neighbours": {"Ir": "8 Zn at 2.58 Å, 2 Cu at 2.75 Å and 2 Ir at 2.95 Å", "Cu": "8 Zn at 2.58 Å, 2 Ir at 2.75 Å and 2 Cu at 2.95 Å", "Zn": "4 Ir at 2.58 Å, 4 Cu at 2.58 Å and 4 Zn (2 at 2.75 and 2 at 2.95 Å)"}, "lowest_mixture_of_other_formulas": [{"formula": "Ir4Zn9", "space_group": "I4/mmm", "share_of_atoms": 0.65, "formation_energy_eV_per_atom": -0.305, "structure_is_from": "our own calculations"}, {"formula": "Cu", "share_of_atoms": 0.25}, {"formula": "IrZn", "space_group": "C2/m", "share_of_atoms": 0.1, "formation_energy_eV_per_atom": -0.24, "structure_is_from": "OQMD"}], "energy_above_that_mixture_meV_per_atom": -5}, "notes_on_the_results": {"notes": ["DFT reaches this structure both by itself and after a learned potential has taken the relaxation's first steps. No distortion of lower symmetry was looked for, except any that an order of spins or orbitals brings, so the crystal may be unstable against one.", "Another structure of this formula, one from Alexandria in space group P4/mmm, lies 3 meV per atom below the crystal, which counts as a tie, and has nearly the same volume.", "No lower state came from starting with parallel spins."]}, "run_times": {"relaxation_and_ground_state": ["The learned potential PET-MAD, first guess at the structure, which DFT may not use (4 atoms): 13 s on 4 vCPUs (AMD EPYC).", "Our DFT code, r²SCAN single point, 5 runs (4 atoms): from 6 s (160 k-points, spin-polarised) to 10 s (588 k-points, spin-polarised, light settings) on 4 vCPUs (AMD EPYC), summing to 39 s.", "Our DFT code, r²SCAN relaxation, 3 runs (4 atoms): from 8 s (250 k-points, 4 steps) to 22 s (686 k-points, 9 steps) on 4 vCPUs (AMD EPYC), summing to 49 s.", "Our DFT code, r²SCAN relaxation (4 atoms, 4,096 k-points, 7 steps): 17 s on 16 vCPUs (AMD EPYC).", "Our DFT code, r²SCAN single point with band energies (4 atoms, 900 k-points, bands at 610 k-points): 14 s on 4 vCPUs (AMD EPYC).", "Our DFT code, r²SCAN single point with density of states (4 atoms, 2,662 k-points): 24 s on 4 vCPUs (AMD EPYC).", "Our DFT code, r²SCAN+SOC single point with density of states (4 atoms, 2,662 k-points): 25 s on 16 vCPUs (AMD EPYC).", "Together these used 20 vCPU-minutes."]}}